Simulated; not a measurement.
{"formula": "TlBiTe2", "space_group": "R-3m", "property": "point defect", "of": {"defect": "Pb on Bi's site"}, "method": {"name": "HSE06 supercell at one k-point, with the atoms held where r²SCAN+rVV10 left them after a search in PBEsol, and corrected for its size", "program": "VASP 6.6.1, with our DFT code for the band gap and the permittivities, and pydefect 0.10.1 for the correction"}, "notes": ["Charges from +1 to −1 were calculated, in a supercell of 48 atoms whose images lie 12.2 Å apart. There, at one mean-value k-point, away from Γ, VASP relaxed nine defect structures with PBEsol, and then, with r²SCAN+rVV10, the best at each charge that the defect held. A relaxation stops, often at its first step in the second functional, once it is predicted to gain under 4 meV more in the first or 8 meV in the second, and that gain is counted. One that runs out of steps may have up to 50 meV left. The size correction (after Kumagai and Oba) uses a static permittivity of 65 to 114 by axis.", "Spin–orbit coupling is left out, and could move a level in the 6p shell of Pb by half an eV or more, though hardly one in its 6s shell.", "Only the nearest neighbours are listed, so longer bonds may be left out.", "A shallow level's depth isn't the hybrid's own, since the model takes its mass and permittivity from the study in r²SCAN.", "The remaining notes are on the crystal's structure and ground state.", "Without spin–orbit coupling, the gap in r²SCAN+rVV10 of a compound of Pb, Bi or Po can be far wider than the real one, as it is in PbTe and Bi₂Te₃.", "With spin–orbit coupling a gap in r²SCAN+rVV10 is usually too narrow, so it needn't be nearer the real one than the gap without."], "caution": "Some of these results are doubtful; see the notes after them.", "structure": {"cell": {"a": 4.522, "c": 23.504}, "sites": [["Tl", "3a", 0, 0, 0], ["Bi", "3b", 0, 0, 0.5], ["Te", "6c", 0, 0, 0.242]], "relaxed_in": "r²SCAN+rVV10", "starting_structure": "a calculated one from the Materials Project"}, "values": {"host_band_gap_eV": 0.67, "stable_charges": [0, -1], "transition_levels": [{"charges": "0/-1", "above_valence_band_eV": 0.0, "below_conduction_band_eV": 0.67, "kind": "shallow acceptor"}]}, "ground_state": {"method": "r²SCAN+rVV10", "program": "our DFT code", "energy_above_hull_meV_per_atom": 0, "magnetic_order": "none"}, "notes_on_the_results": {"notes": ["VASP then ran HSE06 on two of the defect's structures and on the perfect cell, with the atoms held. Those are the states that were stable in r²SCAN or might become so, and the hybrid hasn't tested any other charge. The valence-band top is the perfect cell's highest level, moved by r²SCAN's step from its k-point to the true top, and the gap of 0.7 eV is HSE06's by our DFT code. Spin–orbit coupling is left out, and may narrow that gap by up to about 1 eV.", "As the Fermi level rises through the gap, the defect's charge goes from 0 to −1. (0/−1) is shallow: no deeper state of its hole was found, and a hydrogen-like model with a calculated band mass of 0.16 free-electron masses binds it by under 0.01 eV. No positive state was found to be stable in the gap.", "Counting from the valence-band top, the study from r²SCAN+rVV10's energies, in the same gap, has (0/−1) shallow, under 0.01 eV from the valence-band top by a hydrogen-like model.", "At a charge of −1, it has 6 Te at 3.22 Å, where Bi had 6 Te at 3.15 Å.", "In HSE06 some of the charge is in a band at a charge of 0, so that state is left out.", "These further numbers aren't settled. A state at a charge of 0 isn't counted, since some of the charge is in a band. If it is counted, then by HSE06's own states, at 0 and −1, (0/−1) lies 0.16 eV inside the valence band. The energy of so spread a hole depends on the cell. At its one k-point, the perfect crystal's highest filled level lies 0.31 eV below the valence-band top, and the hole gains up to 0.08 eV by exchange with itself."], "on_the_method": {"known_error": "Only two deep acceptors' levels were checked, which were 0.06 and 0.13 eV deeper than measured."}}, "run_times": {"this_property": ["Our DFT code, r²SCAN single point, 2 runs (4 atoms): 7 s (64 k-points) and 10 s (256 k-points) on 4 vCPUs (AMD EPYC).", "Our DFT code, r²SCAN single point with band energies, 3 runs (4 atoms, 196 k-points): from 5 s (bands at 11 k-points) to 15 s (bands at 98 k-points) on 4 vCPUs (AMD EPYC), summing to 27 s.", "Our DFT code, HSE06 single point with band energies (4 atoms, 108 k-points, bands at 2 k-points): 33 s on 16 vCPUs (AMD EPYC).", "Our DFT code, r²SCAN single point with band energies (4 atoms, 196 k-points, bands at 4 k-points): 8 s on 4 vCPUs (Intel Xeon 6975P-C).", "Our DFT code, r²SCAN DFPT Γ-point phonons, permittivity and Born charges with their ground state (4 atoms, 256 k-points, further k-points of its own for the field's response): 3.3 min on 4 vCPUs (Intel Xeon Platinum 8175M).", "pydefect, finite-size charge corrections, 10 runs: 2 to 3 s each on 4 vCPUs, summing to 24 s.", "Its runs, timed or not, include those on the perfect crystal, and the semilocal search for the defect's structures."]}}